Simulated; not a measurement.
{"formula": "AgCd3Zr3F20", "space_group": "P6_3/m", "property": "phonon spectrum", "method": {"name": "harmonic phonons by finite displacements in r²SCAN", "program": "Our DFT code for the forces and phonopy 4.13 for the interpolation, with our own scripts for the force constants and sums", "known_error": "In our tests of r²SCAN, 11 of 136 crystals with a measured structure had an imaginary mode, and in 7 crystals whose lowest mode was at 20i to 73i cm⁻¹, VASP's lay within 9 cm⁻¹ of it."}, "notes": ["The force constants are from frozen waves at 4 distinct wavevectors, on a superlattice that is at least 16 Å across.", "The LO–TO splitting is from Born charges and ε∞ found by perturbation theory in our DFT code with PBEsol+U, on the crystal as relaxed in PBEsol+U, with a U of 5 eV on Ag, so the longitudinal modes and the highest frequency are less sure than the rest.", "The optical frequencies at Γ are without the shift of the longitudinal modes.", "The zone's boundary is listed only where a wave doubles the cell.", "The dispersion's lines are in the reciprocal axes of the conventional cell, and run from Γ up to the wave that doubles the primitive cell. A point with * is interpolated, which is least sure for the lowest branches, and can make a real mode imaginary. At ζ = 0 the longitudinal modes have their shift for that direction. Only the lowest and the highest modes are listed, and … stands for the rest.", "A negative frequency is an imaginary one.", "The remaining notes are on the crystal's structure and ground state.", "r²SCAN can choose the wrong magnetic order, or give one to a crystal that really has none."], "caution": "Some of these results are doubtful; see the notes after them.", "values": {"has_imaginary_modes": true, "most_imaginary_frequency_cm-1": -43, "most_imaginary_at": "Γ", "highest_frequency_cm-1": 633, "optical_frequencies_at_gamma_cm-1": [-43, 22, 22, 25, 30, 30, 33, 36, 36, 46, 47, 47, 47, 47, 57, 62, 62, 64, 68, 74, 74, 75, 75, 82, 83, 86, 86, 86, 92, 92, 100, 100, 100, 100, 102, 104, 105, 105, 110, 110, 115, 115, 118, 122, 124, 124, 127, 127, 129, 130, 130, 133, 135, 135, 140, 140, 146, 148, 149, 149, 154, 154, 158, 173, 173, 175, 176, 176, 178, 178, 180, 180, 184, 185, 186, 187, 190, 190, 201, 207, 207, 213, 213, 213, 213, 216, 217, 217, 218, 218, 222, 224, 231, 264, 264, 265, 265, 271, 276, 276, 279, 279, 298, 319, 321, 322, 327, 327, 328, 328, 344, 344, 349, 349, 349, 353, 381, 384, 384, 392, 392, 394, 410, 410, 412, 414, 414, 415, 415, 447, 450, 455, 455, 455, 456, 456, 462, 467, 467, 473, 473, 504, 526, 526, 527, 527, 527, 533, 533, 538, 547, 547, 559, 607, 612, 621, 621, 623, 623], "highest_longitudinal_frequency_at_gamma_cm-1": 633, "frequencies_at_zone_boundary_cm-1": {"M": [-37, -32, -14, 18, 23, 28, 30, 32, 37, 39, 43, 43, 47, 47, 52, 53, 57, 61, 64, 68, 74, 75, 76, 79, 80, 81, 89, 89, 90, 92, 94, 95, 96, 96, 97, 98, 98, 99, 104, 105, 109, 109, 110, 112, 113, 115, 117, 117, 121, 122, 127, 130, 131, 134, 134, 134, 140, 141, 144, 146, 146, 149, 150, 156, 159, 164, 167, 167, 171, 174, 175, 176, 179, 180, 181, 184, 188, 189, 190, 192, 195, 198, 200, 202, 205, 206, 214, 215, 216, 218, 218, 219, 222, 222, 224, 225, 255, 256, 268, 271, 272, 277, 282, 285, 290, 291, 318, 322, 322, 325, 326, 332, 334, 346, 348, 350, 354, 366, 368, 378, 383, 388, 392, 397, 398, 399, 405, 410, 413, 419, 424, 427, 443, 443, 448, 450, 463, 463, 466, 469, 471, 473, 477, 501, 524, 525, 527, 528, 529, 532, 535, 536, 539, 547, 551, 560, 608, 609, 622, 623, 625, 630], "A": [19, 19, 24, 24, 24, 24, 42, 42, 42, 42, 60, 60, 65, 65, 66, 66, 66, 66, 74, 74, 74, 74, 82, 82, 85, 85, 88, 88, 88, 88, 99, 99, 99, 99, 102, 102, 102, 102, 107, 107, 116, 116, 116, 116, 119, 119, 128, 128, 128, 128, 138, 138, 140, 140, 140, 140, 143, 143, 150, 150, 157, 157, 157, 157, 165, 165, 165, 165, 170, 170, 173, 173, 173, 173, 182, 182, 184, 184, 184, 184, 194, 194, 207, 207, 212, 212, 212, 212, 217, 217, 217, 217, 222, 222, 223, 223, 238, 238, 238, 238, 266, 266, 278, 278, 278, 278, 322, 322, 327, 327, 327, 327, 346, 346, 346, 346, 351, 351, 377, 377, 387, 387, 387, 387, 393, 393, 410, 410, 413, 413, 413, 413, 447, 447, 455, 455, 455, 455, 458, 458, 464, 464, 464, 464, 504, 504, 507, 507, 507, 507, 572, 572, 572, 572, 603, 603, 620, 620, 623, 623, 623, 623], "L": [28, 28, 39, 39, 42, 42, 44, 44, 52, 52, 57, 57, 64, 64, 69, 69, 75, 75, 75, 75, 77, 77, 82, 82, 85, 85, 88, 88, 91, 91, 94, 94, 96, 96, 99, 99, 108, 108, 112, 112, 114, 114, 116, 116, 118, 118, 121, 121, 127, 127, 137, 137, 140, 140, 144, 144, 146, 146, 150, 150, 157, 157, 159, 159, 160, 160, 162, 162, 167, 167, 174, 174, 177, 177, 180, 180, 183, 183, 187, 187, 194, 194, 199, 199, 207, 207, 208, 208, 214, 214, 218, 218, 223, 223, 226, 226, 238, 238, 243, 243, 261, 261, 278, 278, 281, 281, 321, 321, 325, 325, 332, 332, 344, 344, 349, 349, 364, 364, 378, 378, 384, 384, 389, 389, 396, 396, 396, 396, 413, 413, 421, 421, 443, 443, 447, 447, 461, 461, 464, 464, 470, 470, 477, 477, 491, 491, 506, 506, 510, 510, 568, 568, 575, 575, 603, 603, 609, 609, 624, 624, 632, 632]}, "dispersion_cm-1": {"(ζ, 0, 0)": {"ζ = 0": [-43, 0, 0, 0, 22, 22, 25, 30, 30, 33, 36, 36, 46, 47, 47, 47, 47, 57, 62, 62, 64, 68, 74, 74, "…", 607, 612, 621, 621, 623, 633], "ζ = 1/4*": [-41, -17, 10, 13, 23, 24, 29, 32, 34, 37, 42, 43, 47, 49, 51, "…", 611, 622, 622, 623, 632], "ζ = 1/2": [-37, -32, -14, 18, 23, 28, 30, 32, 37, 39, 43, 43, 47, 47, 52, "…", 609, 622, 623, 625, 630]}, "(ζ, ζ, 0)": {"ζ = 0": [-43, 0, 0, 0, 22, 22, 25, 30, 30, 33, 36, 36, 46, 47, 47, 47, 47, 57, 62, 62, 64, 68, 74, 74, "…", 607, 612, 621, 621, 623, 633], "ζ = 1/3*": [-34, -34, -20, 23, 23, 24, 29, 29, 41, 41, 44, 48, 49, 49, 52, 52, 60, 63, 67, 68, 68, 68, "…", 557, 608, 608, 623, 624, 624, 627], "ζ = 1/2": [-37, -32, -14, 18, 23, 28, 30, 32, 37, 39, 43, 43, 47, 47, 52, "…", 609, 622, 623, 625, 630]}, "(0, 0, ζ)": {"ζ = 0": [-43, 0, 0, 0, 22, 22, 25, 30, 30, 33, 36, 36, 46, 47, 47, 47, 47, 57, 62, 62, 65, 69, 74, 74, "…", 607, 612, 618, 621, 621, 623, 623], "ζ = 1/4*": [-34, 12, 12, 30, 30, 33, 33, 39, 39, 41, 46, 48, 59, 59, 67, 67, 70, 70, 74, 74, 75, 76, 76, "…", 611, 613, 618, 622, 622, 623, 623], "ζ = 1/2": [19, 19, 24, 24, 24, 24, 42, 42, 42, 42, 60, 60, 65, 65, 66, 66, 66, 66, 75, 75, 75, 75, 82, 82, 85, 85, 88, 88, 88, 88, 99, 99, 99, 99, 102, 102, 102, 102, 107, 107, 116, 116, 116, 116, 119, 119, "…", 507, 507, 507, 507, 572, 572, 572, 572, 603, 603, 620, 620, 623, 623, 623, 623]}}, "density_of_states": {"bin_width_cm-1": 40, "percent_of_modes": [3, 11, 14, 11, 11, 8, 5, 1, 7, 5, 4, 7, 3, 2, 2, 4], "percent_imaginary": 0.8}, "mean_frequency_cm-1": null, "zero_point_energy_meV_per_atom": null, "vibrational_entropy_J_per_K_mol_atoms": null, "isochoric_heat_capacity_J_per_K_mol_atoms": null}, "structure": {"cell": {"a": 10.575, "c": 8.386}, "sites": [["Ag", "2a", 0, 0, 0.25], ["Cd", "6h", 0.1637, 0.4339, 0.25], ["Zr", "6h", 0.4146, 0.2774, 0.25], ["F", "2b", 0, 0, 0], ["F", "2c", "1/3", "2/3", 0.25], ["F", "6h", 0.0356, 0.8013, 0.25], ["F", "6h", 0.0606, 0.5873, 0.25], ["F", "6h", 0.2797, 0.0551, 0.25], ["F", "6h", 0.5499, 0.1835, 0.25], ["F", "12i", 0.1443, 0.4246, 0.5118]], "relaxed_in": "r²SCAN", "starting_structure": "a measured one from the Crystallography Open Database"}, "ground_state": {"method": "r²SCAN", "program": "our DFT code", "energy_above_hull_meV_per_atom": 14, "magnetic_order": "antiferromagnetic"}, "notes_on_the_results": {"notes": ["There are imaginary modes at 2 of the 4 wavevectors that were calculated. The lowest calculated mode is 43i cm⁻¹ at Γ. It has 100% of its kinetic energy on F. F moves furthest. So the crystal would distort at 0 K, unless zero-point motion prevents it. Heat can make such a structure stable, which harmonic phonons can't show.", "The sums over the modes don't count as values, since they need every mode to be real. With every imaginary mode, which is 0.8% of all, taken as a real one of the same size, the sums over the zone give a mean frequency of 248 cm⁻¹, a zero-point energy of 46.1 meV per atom, and at 298 K an entropy of 29.3 and a heat capacity of 21.5 J/(K·mol of atoms). The lowest gap in the spectrum runs from 298 to 317 cm⁻¹.", "The forces are those of its calculated antiferromagnetic order at 0 K.", "The remaining notes are on the crystal's structure and ground state.", "Without a U, the gap in r²SCAN of a compound with moments on an open d shell can be several times too narrow."]}, "run_times": {"this_property": ["Our DFT code, r²SCAN single point, 144 runs (spin-polarised): from 84 s (54 atoms, 48 k-points) to 13 min (108 atoms, 24 k-points) on 16 vCPUs, summing to 15 h.", "Our DFT code, PBEsol+U single point, 3 runs (54 atoms, spin-polarised): from 31 s (3×3×3 k-mesh) to 68 s (80 k-points) on 16 vCPUs (Intel Xeon), summing to 2.3 min.", "Our DFT code, PBEsol+U search for the lowest filling of the orbitals (54 atoms, 2×2×2 k-mesh, spin-polarised, light settings): 1.9 min on 4 vCPUs (Intel Xeon).", "Our DFT code, PBEsol+U relaxation (54 atoms, 3×3×3 k-mesh, spin-polarised, 5 steps): 37 s on 16 vCPUs (AMD EPYC).", "Our DFT code, PBEsol+U single point with band energies, 3 runs (54 atoms, 80 k-points, spin-polarised): from 80 s (bands at 21 k-points) to 2.6 min (bands at 27 k-points) on 16 vCPUs (Intel Xeon), summing to 6.3 min.", "Our DFT code, PBEsol+U DFPT permittivity and Born charges with their ground state (54 atoms, 36 k-points, further k-points of its own for the field's response, spin-polarised): 19 min on 16 vCPUs (Intel Xeon).", "phonopy, phonon spectrum and thermal properties from given force constants (54 atoms): 15 s on 4 vCPUs (AMD EPYC).", "phonopy, phonon density of states from given force constants (54 atoms): 5 s on 4 vCPUs (AMD EPYC).", "phonopy, phonon dispersion from given force constants (54 atoms): 2 s on 4 vCPUs (AMD EPYC).", "Together these used 241 vCPU-hours."]}}